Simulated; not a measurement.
{"formula": "C14H12O3", "space_group": "P-1", "property": "refractive index and optical absorption", "method": {"name": "r²SCAN+rVV10 by independent particles, moved to HSE06's gap, without excitons, local fields, phonons or spin–orbit coupling", "program": "dft", "known_error": "In our tests on three crystals of molecules or rare-gas atoms the refractive index was 6 to 9% too high, partly because their relaxed cells are denser than the measured ones."}, "notes": ["Local fields, which are strong in a molecule or a molecular ion, would lower the index most along its bonds, and can halve the birefringence, though they hardly changed a carbonate's.", "The onsets rest on HSE06's gap, which is too narrow in such crystals, and leave out excitons, which lower a real edge and so take back much of that error, or reverse it. In our two tests, that gap lay 0.3 and 0.4 eV above the measured edge of absorption.", "Coordinates of k are in the reciprocal axes of the conventional cell.", "The remaining notes are on the crystal's structure and ground state.", "In a crystal of molecules, the gap in r²SCAN+rVV10 was typically 35 to 45% narrower than by G₀W₀ in our tests."], "caution": "The crystal's structure or ground state is in some doubt; see the notes after the results.", "values": {"refractive_index_at_long_wavelengths": 1.79, "electronic_permittivity": 3.19, "refractive_index_at_589_nm": 1.84, "refractive_index_at_589_nm_by_polarisation": {"at 38° from a": 1.7, "at 27° from b": 1.84, "at 56° from c": 1.98}, "birefringence_at_long_wavelengths": 0.246, "birefringence_at_589_nm": 0.28, "abbe_number": 20, "onset_of_direct_absorption_at_1_per_μm_eV": 3.93, "onset_above_band_gap_eV": 0.04, "onset_of_direct_absorption_at_10_per_μm_eV": 4.22, "direct_absorption_at_589_nm_per_μm": 0, "efficiency_of_an_ideal_solar_cell_0.5_μm_thick_by_direct_absorption_percent": 0.1}, "structure": {"cell": {"a": 4.87, "b": 7.726, "c": 14.581, "alpha": 95.73, "beta": 94.38, "gamma": 101.87}, "sites": [["C", "2i", 0.0478, 0.2037, 0.387], ["C", "2i", 0.0944, 0.5193, 0.6384], ["C", "2i", 0.0823, 0.3888, 0.4057], ["C", "2i", 0.1709, 0.8887, 0.68], ["C", "2i", 0.2407, 0.113, 0.4371], ["C", "2i", 0.2265, 0.6356, 0.1472], ["C", "2i", 0.2649, 0.1293, 0.8629], ["C", "2i", 0.3095, 0.6132, 0.704], ["C", "2i", 0.3471, 0.7959, 0.725], ["C", "2i", 0.3045, 0.1957, 0.0361], ["C", "2i", 0.3321, 0.6568, 0.062], ["C", "2i", 0.3716, 0.1528, 0.7784], ["C", "2i", 0.3731, 0.7324, 0.2279], ["C", "2i", 0.4141, 0.2239, 0.9442], ["H", "2i", 0.0686, 0.3766, 0.621], ["H", "2i", 0.0285, 0.5433, 0.1515], ["H", "2i", 0.0641, 0.0386, 0.8646], ["H", "2i", 0.0802, 0.1975, 0.0337], ["H", "2i", 0.2193, 0.5793, -0.0007], ["H", "2i", 0.2517, 0.4599, 0.4565], ["H", "2i", 0.294, 0.7202, 0.2948], ["H", "2i", 0.3288, 0.0661, 0.0557], ["H", "2i", 0.4528, 0.5441, 0.7383], ["H", "2i", 0.4184, 0.2983, 0.0904], ["H", "2i", 0.4396, 0.8517, 0.4741], ["H", "2i", 0.5179, 0.869, 0.7748], ["O", "2i", 0.2128, 0.0691, 0.6973], ["O", "2i", 0.225, 0.9506, 0.4251], ["O", "2i", 0.4344, 0.2206, 0.4963]], "relaxed_in": "r²SCAN+rVV10", "starting_structure": "a measured one from the Crystallography Open Database"}, "ground_state": {"method": "r²SCAN+rVV10", "program": "dft", "energy_above_hull_meV_per_atom": 186, "magnetic_order": "none"}, "notes_on_the_results": {"notes": ["Every transition is moved up by 0.78 eV, which makes the least direct gap 3.93 eV, as in HSE06. The band gap in HSE06 is 3.90 eV, and without phonons nothing is absorbed between the two.", "The transition across r²SCAN+rVV10's least direct gap, at the zone-boundary point k = (0, 0.5, 0), is weak: its Kane energy 2|p|²/m is 0.74 eV, as a mean over polarisations. The first transition at that point whose mean Kane energy is 1 eV or more lies 1.25 eV higher.", "Some polarisation reaches 1 per μm at 3.93 eV, and at 4.57 eV all of them do, a spread of 0.63 eV. The first polarisation lies at 45° from a and the last at 37° from c, 87° apart.", "Up to 11 eV, the mean ε₂, smoothed by 0.1 eV, has 5 peaks, of which the lowest in energy and the most prominent are 1.3 at 4.4 eV, 5.0 at 5.8 eV, 4.0 at 6.3 eV and 1.0 at 9.1 eV.", "The remaining notes are on the crystal's structure and ground state.", "Its volume ends 8% smaller and its cell's a ends 6% shorter than in the measured structure from which it began. The calculation leaves out thermal and zero-point expansion."]}, "run_times": {"this_property": ["HSE06 single point with band energies (58 atoms, 16 k-points, bands at 6 k-points): 19 s on 32 vCPUs (AMD EPYC).", "r²SCAN+rVV10 single point with independent-particle optics (58 atoms, 36 k-points, 220 bands, k·p interpolation between the k-points): 24 s on 16 vCPUs (AMD EPYC).", "r²SCAN+rVV10 single point with independent-particle optics (58 atoms, 36 k-points, 1 k-point for the optics, 80 empty bands): 39 s on 16 vCPUs (Intel Xeon).", "Together these used 27 vCPU-minutes."]}}